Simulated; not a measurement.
{"formula": "Sr2YTaO6", "space_group": "P2_1/c", "property": "the electronic and static permittivities, Born charges and optical vibrations at Γ", "method": {"name": "the dielectric response, starting from the crystal as relaxed in LDA", "program": "our DFT code", "run_in": "LDA", "as_run": ["Our DFT code calculated the response to a field and the vibrations at Γ by perturbation theory in LDA, for the relaxed crystal."], "by_quantity": ["birefringence: LDA, of the electrons alone, at long wavelengths; in size", "refractive index: LDA, of the electrons alone, at long wavelengths"], "in_general": "Perturbation theory gives the electronic permittivity and, except in most magnets, the Born charges. Where it can't take the ground state's functional, another stands in. Harmonic vibrations give the ions' part. Against measurements, r²SCAN's electronic permittivity was typically 5% off (HSE06's 2%), at worst 31% high or 66% low, and the top frequency 3%. Across 120 crystals, r²SCAN's static permittivity was typically 4% off below 20, and 21% above. Our DFT code gives the electrons' response and force constants. A repeat uses VASP. Our own scripts take slopes where runs give only forces or Berry phases, impose symmetry and sum rules, find the modes, and apply Gonze and Lee's formulas."}, "notes": ["Our DFT code calculated the response to a field and the vibrations at Γ by perturbation theory in LDA, for the relaxed crystal."], "structure": {"cell": {"a": 5.716, "b": 5.814, "c": 9.914, "beta": 125}, "sites": [["Sr", "4e", 0.2594, 0.0408, 0.7494], ["Y", "2a", 0, 0, 0], ["Ta", "2d", 0.5, 0, 0.5], ["O", "4e", 0.1784, 0.0272, 0.2649], ["O", "4e", 0.2678, 0.6961, 0.044], ["O", "4e", 0.3552, 0.2235, 0.0484]], "relaxed_in": "LDA", "starting_structure": "a measured one from the Crystallography Open Database"}, "values": {"electronic_permittivity": 4.44, "static_permittivity": 25.8, "refractive_index": 2.106, "birefringence": 0.013, "lowest_optical_vibration_at_Γ_in_cm⁻¹": 85, "highest_vibration_at_Γ_without_the_longitudinal_shift_in_cm⁻¹": 804, "highest_vibration_at_Γ_with_the_longitudinal_shift_in_cm⁻¹": 804}, "notes_on_the_results": {"notes": ["Electronic permittivity ε∞, with the ions held: 4.45 along b, and from 4.40 to 4.46 in the plane of a and c, with a mean of 4.44. Well below the gap and above the vibrations, the mean gives a refractive index of 2.106, and the birefringence is 0.013.", "Born charges in e, as means over directions: Sr +2.48, Y +4.51, Ta +6.67, O1 −2.70 (principal values −4.34, −2.00 and −1.74), O2 −2.69 (principal values −4.34, −1.93 and −1.79), O3 −2.69 (principal values −4.38, −1.89 and −1.79).", "Static permittivity, with the ions free and the cell held: 24.9 along b, and from 24.0 to 28.4 in the plane of a and c, with a mean of 25.8. Of the 21.3 that the ions add to the mean, 2.97 comes from the vibration at 203 cm⁻¹ (kinetic energy 43% O, 42% Y and 11% Ta), 2.65 from that at 204 cm⁻¹ (45% Y, 40% O and 12% Ta) and 1.75 from that at 128 cm⁻¹ (50% Sr, 21% Ta, 16% O and 13% Y). The lowest vibration that adds 0.1 or more is at 96 cm⁻¹ (50% Ta, 39% Sr and 11% O), and adds 0.39. The polar vibrations' mean frequency, weighted by what each adds and taken over inverse squares, is 177 cm⁻¹.", "Optical vibrations at Γ, without the longitudinal shift, run from 85 to 804 cm⁻¹, and number 57. The lowest one's kinetic energy is 42% Ta, 33% Sr and 17% O, and the highest one's 100% O. With the field that a long polar wave brings, the polar vibrations reach 707 cm⁻¹ at most, so the highest frequency is still the 804 of one that isn't polar."]}, "run_times": {"this_calculation": ["Our DFT code, LDA DFPT Γ-point phonons, permittivity and Born charges with their ground state (20 atoms, 36 k-points, further k-points of its own for the field's response): 34 s on 16 vCPUs (Intel Xeon)."]}}